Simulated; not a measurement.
{"title": "The residual resistivity of Al3Nb (D022) with Nb on sites of Al, 12.0 for each 100 of all its sites, which is 16% of its Al sites", "composition, at.%": {"Al": 63.0, "Nb": 37.0}, "the perfect crystal": "Al3Nb (D022), I4/mmm (139)", "series": ["The residual resistivity of Al3Nb (D022) with Nb on sites of Al", "The residual resistivity of Al3Nb (D022) with defects, about 12 for each 100 of all the crystal's sites", "The residual resistivity of aluminides with the other element on sites of Al, about 12 for each 100 of all the crystal's sites"], "method": "The Kubo–Greenwood formula, summed by our own script on the levels and velocities of plane-wave PAW DFT in VASP 6.6.1, in r²SCAN, PBEsol and LDA, all on structures that PBEsol relaxed at 400 eV on 2×2×2 k-points. Each method has one self-consistent run on each cell, on 8 other inequivalent k-points, at 400 eV, with a Gaussian smearing of 0.1 eV and the PBE PAW datasets Al and Nb_pv. The runs have no spin, and no moments were tried. A periodic cell conducts perfectly by itself, so each one's conductivity, as a mean over directions, was summed with an added scattering rate η of 0.1 to 0.5 eV (a Lorentzian's half width), and fitted to 1/(ρ + aη) + cη. The result is the cells' mean ρ, and the extrapolation is our own. The atoms are at rest, so it leaves out phonons, as well as grain boundaries, surfaces, spin–orbit coupling and localisation beyond the cell.", "structures found by": "Three supercells of different shapes each had 144 Al and 48 Nb sites. In each, 23 random Al atoms were replaced by Nb. Each cell was shaken and relaxed on the learned potential PET-MAD, and PBEsol then relaxed its atoms and its cell. The disorder is frozen in, and wasn't annealed. We didn't calculate whether the crystal would hold so much, or would hold it in this form, so a real film may instead have other defects, clusters or a second phase.", "our tests": "We compared about 680 of our results with about 3 defects for each 100 sites, in PBEsol, with the dilute limit by another method and program, which they needn't match exactly. In hosts with ample carriers, about 530 defects with no spin gave a median of 0.99 times that limit, with four fifths between 0.78 and 1.22 times, and all between 0.3 and 2.5. Another 70 weak scatterers, whose limit is under 5 µΩ·cm, gave 0.8 to 2.3 times, and 34 that were run with spin 0.2 to 1.9. In semimetals and other hosts with few carriers, 46 gave 0.1 to 3.3 times. That leaves out the cases that we call unresolved and ten whose guests lay in another place, and no larger amount was compared. The functionals share these errors, so their spread is no bound on them.", "lab check": "This method narrowly passed its lab check on crystals. r²SCAN (or PBEsol, for three with moments) was off by a factor of 1.32 on average, where our limit for passing is 1.35, against the measured residual resistivities of 21 crystals with 2 to 26% of vacancies or solutes. It gave 0.6 to 1.3 times the measured value, but 3.5 times for one nitride whose perfect crystal is unstable. It put in the right order all ten pairs that differ only in amount, and whose measured values differ by over 20%. None had interstitials or exchanged atoms, and none was of NiAl, TiN, Ru, Mo, Rh or Ir.", "doubts": ["Some of these results are doubtful; see the notes after them."], "results": {"r²SCAN": {"the residual resistivity, in µΩ·cm": 254, "the same from each cell alone, µΩ·cm": [266, 239, 256], "the same from η of 0.2 to 0.6 eV, µΩ·cm": 250, "the same for the perfect crystal, which should give zero, µΩ·cm": 36.5, "states at the Fermi level, per eV and atom": 0.37, "the perfect crystal's states there": 0.14}, "PBEsol": {"the residual resistivity, in µΩ·cm": 238, "the same from each cell alone, µΩ·cm": [249, 224, 240], "the same from η of 0.2 to 0.6 eV, µΩ·cm": 234, "the same for the perfect crystal, which should give zero, µΩ·cm": 58.0, "states at the Fermi level, per eV and atom": 0.42, "the perfect crystal's states there": 0.15}, "LDA": {"the residual resistivity, in µΩ·cm": 236, "the same from each cell alone, µΩ·cm": [248, 222, 239], "the same from η of 0.2 to 0.6 eV, µΩ·cm": 232, "the same for the perfect crystal, which should give zero, µΩ·cm": 56.7, "states at the Fermi level, per eV and atom": 0.42, "the perfect crystal's states there": 0.15}}, "the methods' range, as % of their mean": 7, "the resistivity over the number of defects for each 100 of all the sites, µΩ·cm": {"r²SCAN": 21, "PBEsol": 20, "LDA": 20}, "each element's rough share of the states at the Fermi level within the atoms' spheres, in r²SCAN, %": {"Al": 9, "Nb": 91}, "the relaxed cells, in PBEsol": {"density, g/cm³": 5.24, "the perfect crystal's density, g/cm³": 4.6, "swelling over the perfect crystal with as many sites, % by volume (unsure by 0.5 points or more)": 3.8, "the largest principal strain of any cell against the perfect crystal, at equal volumes, % (unsure by up to 2 points)": 2.3, "rms move of the atoms from their sites, Å": 0.08, "shortest and typical distance from an atom of the first element to the nearest of the second, Å": {"Nb–Nb": [2.55, 2.84], "Nb–Al": [2.65, 2.74], "Al–Al": [2.67, 2.74]}}, "the first cell": {"vectors, Å": [[-7.786, 7.855, -8.571], [3.869, 11.731, 8.547], [11.636, 3.905, -8.553]], "atoms, Å": [["Al", 3.84, 11.76, -12.8], ["Al", -5.8, 7.82, -6.37], ["Al", 3.91, 13.68, -14.94], ["Al", -1.97, 9.84, -8.52], ["Al", -0.06, 9.89, -10.72], ["Al", 5.83, 3.93, -2.13], ["Al", -3.88, 7.71, -4.23], ["Al", -3.87, 9.74, -6.37], ["Al", 9.72, 9.71, -8.55], ["Al", 0.01, 5.82, -2.07], ["Al", -1.98, 7.72, -2.09], ["Al", -0.04, 7.76, -4.3], ["Al", 1.88, 7.87, -6.4], ["Al", -0.08, 9.79, -6.4], ["Al", 1.87, 9.85, -8.57], ["Al", 3.8, 9.81, -10.69], ["Al", 1.9, 11.78, -10.69], ["Al", 3.91, 15.64, -12.83], ["Al", -5.8, 11.74, -6.35], ["Al", 11.76, 9.77, -6.38], ["Al", 1.97, 5.86, 0.05], ["Al", 1.88, 7.83, -2.12], ["Al", 3.83, 7.81, -4.23], ["Al", 5.73, 7.81, -6.42], ["Al", 3.82, 9.76, -6.42], ["Al", 5.75, 9.66, -8.6], ["Al", 5.79, 11.66, -10.65], ["Al", -1.97, 11.81, -6.43], ["Al", -3.88, 13.79, -6.38], ["Al", 5.83, 5.9, -0.01], ["Al", -0.02, 13.74, -10.67], ["Al", 5.84, 7.84, -2.14], ["Al", 7.74, 7.8, -4.33], ["Al", 7.69, 9.7, -6.39], ["Al", 1.91, 13.73, -8.46], ["Al", 3.85, 13.68, -10.65], ["Al", 1.93, 15.65, -10.67], ["Al", -0.08, 9.73, -2.14], ["Al", -1.97, 11.76, -2.15], ["Al", 1.9, 11.73, -6.4], ["Al", 0.0, 13.82, -6.41], ["Al", 11.65, 11.76, -4.28], ["Al", 1.96, 7.85, 2.12], ["Al", 0.01, 9.78, 2.1], ["Al", 1.92, 9.79, -0.07], ["Al", 3.86, 9.76, -2.17], ["Al", 3.86, 11.67, -4.27], ["Al", 5.77, 11.63, -6.45], ["Al", 3.88, 13.67, -6.45], ["Al", 7.75, 13.65, -10.7], ["Al", 5.83, 15.68, -10.69], ["Al", 5.78, 17.71, -8.61], ["Al", -3.88, 13.79, -2.18], ["Al", 3.86, 7.88, 4.3], ["Al", 5.83, 7.87, 2.14], ["Al", 3.87, 9.8, 2.08], ["Al", 5.82, 9.78, -0.03], ["Al", 7.77, 9.75, -2.15], ["Al", 5.82, 11.68, -2.2], ["Al", 7.77, 11.65, -4.29], ["Al", 7.72, 13.62, -6.44], ["Al", 0.03, 15.76, -4.3], ["Al", 7.74, 9.83, 2.11], ["Al", 9.72, 9.81, 0.0], ["Al", 3.88, 17.59, -10.7], ["Al", -1.95, 13.74, 0.02], ["Al", -0.1, 13.74, -2.22], ["Al", -1.9, 15.7, -2.17], ["Al", 11.64, 15.64, -4.31], ["Al", 1.93, 11.74, 2.11], ["Al", 0.02, 13.7, 2.1], ["Al", 1.91, 13.68, -0.08], ["Al", 3.93, 13.63, -2.19], ["Al", 5.79, 15.61, -6.44], ["Al", 13.64, 13.7, -0.07], ["Al", 13.59, 15.67, -2.16], ["Al", 3.87, 11.74, 4.28], ["Al", 5.78, 11.75, 2.09], ["Al", 3.83, 13.66, 2.12], ["Al", 5.77, 13.68, -0.05], ["Al", 7.7, 13.68, -2.17], ["Al", 5.8, 15.67, -2.21], ["Al", 7.62, 15.66, -4.35], ["Al", 9.66, 15.68, -6.47], ["Al", -1.93, 17.62, -0.05], ["Al", 0.02, 17.68, -2.16], ["Al", -1.93, 19.59, -2.15], ["Al", 7.73, 11.81, 4.23], ["Al", 9.68, 11.79, 2.07], ["Al", 7.67, 13.73, 2.1], ["Al", 11.62, 13.8, -2.14], ["Al", 9.64, 15.71, -2.11], ["Al", 3.79, 19.71, -4.39], ["Al", 5.77, 19.71, -6.46], ["Al", 11.65, 13.77, 2.12], ["Al", 11.58, 19.5, -4.24], ["Al", 1.9, 15.61, 2.13], ["Al", -3.9, 5.82, -6.42], ["Al", 1.94, 17.61, -0.05], ["Al", 3.8, 17.71, -2.22], ["Al", 1.9, 19.69, -2.2], ["Al", 9.8, 5.84, -8.5], ["Al", 0.03, 1.92, -2.16], ["Al", -1.86, 3.83, -2.13], ["Al", -0.01, 3.87, -4.33], ["Al", 5.73, 15.63, 2.12], ["Al", 5.69, 17.69, -0.12], ["Al", 1.85, 7.94, -10.72], ["Al", 7.72, 19.62, -4.31], ["Al", 9.7, 19.57, -6.44], ["Al", 7.75, 21.54, -6.39], ["Al", -5.79, 9.79, -8.54], ["Al", 3.89, 1.99, -2.16], ["Al", 1.91, 3.87, -2.13], ["Al", 3.82, 3.93, -4.26], ["Al", 5.77, 3.95, -6.42], ["Al", 3.74, 5.88, -6.45], ["Al", 11.67, 17.58, -2.12], ["Al", 7.75, 3.96, -4.27], ["Al", 1.96, 11.75, -14.97], ["Al", 7.81, 5.86, -6.4], ["Nb", -3.86, 19.57, -0.04], ["Nb", 5.78, 2.05, -4.33], ["Nb", -1.91, 7.71, -6.46], ["Nb", -3.88, 7.88, -8.54], ["Nb", -1.95, 5.75, -4.21], ["Nb", -0.06, 7.98, -8.61], ["Nb", 1.86, 9.89, -12.85], ["Nb", 0.08, 3.86, 0.07], ["Nb", 3.83, 5.87, -2.12], ["Nb", 1.91, 5.86, -4.26], ["Nb", 3.72, 7.89, -8.54], ["Nb", 7.69, 9.57, -10.66], ["Nb", 5.75, 9.82, -12.8], ["Nb", -3.79, 11.77, -4.28], ["Nb", -3.89, 11.79, -8.57], ["Nb", 5.76, 5.86, -4.26], ["Nb", 9.77, 7.89, -6.41], ["Nb", 7.86, 7.73, -8.46], ["Nb", 1.94, 13.73, -12.84], ["Nb", 9.58, 13.62, -8.52], ["Nb", -1.98, 9.64, -4.28], ["Nb", -0.16, 11.76, -4.36], ["Nb", -0.05, 11.8, -8.53], ["Nb", 0.03, 7.78, 0.03], ["Nb", 1.85, 11.79, -2.19], ["Nb", 1.9, 9.78, -4.24], ["Nb", 3.79, 11.71, -8.54], ["Nb", 5.89, 13.64, -8.59], ["Nb", 5.82, 13.64, -12.78], ["Nb", 13.54, 11.8, -2.17], ["Nb", -5.8, 13.73, -4.26], ["Nb", 3.89, 7.82, -0.03], ["Nb", 5.76, 9.73, -4.3], ["Nb", 9.7, 11.61, -6.37], ["Nb", 7.72, 11.54, -8.56], ["Nb", 2.05, 15.8, -6.34], ["Nb", -0.01, 15.69, -8.54], ["Nb", 9.74, 11.75, -2.19], ["Nb", 9.73, 9.68, -4.27], ["Nb", -1.96, 13.86, -4.32], ["Nb", -0.04, 11.75, -0.06], ["Nb", 1.94, 15.61, -2.2], ["Nb", 1.94, 13.65, -4.3], ["Nb", 3.95, 15.61, -4.21], ["Nb", 3.91, 17.67, -6.47], ["Nb", 3.89, 15.61, -8.59], ["Nb", -3.91, 17.59, -2.19], ["Nb", 1.93, 9.86, 4.2], ["Nb", 3.87, 11.72, -0.05], ["Nb", 5.84, 13.54, -4.33], ["Nb", 7.64, 17.67, -6.42], ["Nb", 7.75, 15.77, -8.55], ["Nb", 5.79, 9.82, 4.27], ["Nb", 7.7, 11.73, -0.07], ["Nb", 9.63, 13.84, 0.02], ["Nb", 9.64, 13.73, -4.35], ["Nb", 11.61, 11.85, -0.05], ["Nb", -0.01, 15.66, -0.06], ["Nb", 1.85, 17.82, -4.31], ["Nb", 1.94, 13.65, 4.25], ["Nb", -0.06, 5.87, -6.43], ["Nb", 3.84, 15.63, -0.06], ["Nb", 7.7, 17.7, -2.26], ["Nb", 5.73, 17.78, -4.32], ["Nb", 7.8, 19.59, -8.55], ["Nb", 5.8, 13.67, 4.25], ["Nb", 7.55, 15.7, -0.05], ["Nb", 5.79, 5.81, -8.44], ["Nb", 5.7, 7.7, -10.67], ["Nb", 9.71, 17.51, -4.37], ["Nb", 11.75, 15.66, 0.01]]}, "notes_on_the_results": {"doubts": ["The perfect crystal should give zero, but gives 37 µΩ·cm in r²SCAN, 58 µΩ·cm in PBEsol and 57 µΩ·cm in LDA, as the fit can take low transitions between a crystal's own bands for scattering. But these cells' spectrum in PBEsol is flat on average up to 0.3 eV, and each method's value is within 10% of what its lowest 0.05 eV gives with no fit, so the fit probably doesn't err so here.", "The perfect crystal has few or slow carriers, which so few k-points sample poorly, so with few or weak defects the value may be off severalfold."]}, "run_times": ["relaxations with the learned potential PET-MAD, and not DFT, 4 runs (192 atoms): 21 to 30 s each on 4 vCPUs (Intel Xeon).", "PBEsol relaxation, in VASP, 4 runs (192 atoms): 387 to 2,291 s each on 32 vCPUs (AMD EPYC, Intel Xeon).", "r²SCAN single point with optical matrix elements, in VASP, 6 runs (192 atoms): 1,126 to 2,901 s each on 32 vCPUs (AMD EPYC, Intel Xeon).", "PBEsol single point with optical matrix elements, in VASP, 6 runs (192 atoms): 732 to 2,393 s each on 32 vCPUs (AMD EPYC, Intel Xeon).", "LDA single point with optical matrix elements, in VASP, 6 runs (192 atoms): 772 to 2,592 s each on 32 vCPUs (AMD EPYC, Intel Xeon)."]}